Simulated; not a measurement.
{"formula": "Ir5Al6", "space_group": "Immm", "property": "orbital make-up of the electronic states", "method": {"name": "r²SCAN, with Löwdin's projections of the states", "program": "our DFT code", "known_error": "In our tests on 61 crystals, our DFT code and VASP agreed within 0.05 eV on a centre and 1 point on a share nine times in ten, but another choice of orbitals often changes a share by 10 to 60% of itself, and typically moves a centre by 0.1 eV, or by 0.3 for an early metal's d and 0.7 for a metal's p."}, "notes": ["Our DFT code projects the states on free atoms' orbitals, made orthogonal by Löwdin's method, and our own script averages over energy, so counts and shares are approximate.", "A shell's centre is the mean energy of the middle 80% of its filled states, over all its element's atoms, and its marks are the means around their 10% and 90% points. Its count includes its share of the bonds, so a formally empty shell has one too.", "Energies are from the Fermi level, and states are counted down to −12 eV, or −17 for Al 3p. A shell may have gaps between its marks, so its centre is a mean and needn't be a level. Weight in a distant band can pull a mark far out, and the centre too.", "Densities of states are of both spins, and are converged to about 5%, except beside narrow peaks and in dips. Those at the Fermi level are averaged over about 0.1 eV, so beside a steep edge they take in its tail.", "The rest of the states lies in shells that aren't named, such as most elements' outer s, or in no orbital, as between the atoms. Most metals' empty p shells aren't projected on, so their neighbours' counts and shares take in part of that weight.", "These states are calculated without spin–orbit coupling, which would split Ir 5d."], "structure": {"cell": {"a": 4.232, "b": 5.846, "c": 12.687}, "sites": [["Ir", "2a", 0, 0, 0], ["Ir", "4i", 0, 0, 0.3295], ["Ir", "4j", 0.5, 0, 0.162], ["Al", "4h", 0, 0.2313, 0.5], ["Al", "8l", 0, 0.2595, 0.1624]], "relaxed_in": "r²SCAN", "starting_structure": "a calculated one from the Alexandria database"}, "values": {"filled_shells": {"Ir 5d": {"electrons_per_atom": 8.2, "centre_eV": -3.56, "lower_mark_eV": -6.3, "upper_mark_eV": -1.6}, "Al 3p": {"electrons_per_atom": 2.1, "centre_eV": -4.8, "lower_mark_eV": -8.7, "upper_mark_eV": -1.4}}, "states_at_the_fermi_level_per_eV_per_atom": 0.23, "mean_states_per_eV_per_atom_in_ranges_from_the_fermi_level": {"−1.5 to 0 eV": 0.28, "−0.3 to 0 eV": 0.21, "0 to 0.3 eV": 0.27, "0 to 1.5 eV": 0.25}, "shares_at_the_fermi_level_percent": {"Ir 5d": 48, "Al 3p": 38, "the rest": 14}, "states_at_the_fermi_level_per_eV_per_atom_of_its_element": {"Ir 5d": 0.25, "Al 3p": 0.16}}, "ground_state": {"method": "r²SCAN", "program": "our DFT code", "energy_above_hull_meV_per_atom": 8, "magnetic_order": "none"}, "notes_on_the_results": {"notes": ["Within 1.5 eV of the Fermi level the density of states, per eV and atom and averaged over about 0.1 eV, is highest (0.70) at the lower end of that range. Within 1.5 eV of the Fermi level it is lowest (0.16) at +0.90 eV."]}, "run_times": {"this_property": ["Our DFT code, r²SCAN single point with density of states (11 atoms, 9×9×9 k-mesh, 16×16×16 k-mesh for the density of states): 26 s on 16 vCPUs (AMD EPYC)."]}}